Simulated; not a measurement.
{"film": "amorphous Ga–Zn oxide (Ga:Zn = 5:1)", "defect": "one added H", "method": "Plane-wave PAW DFT in VASP 6.6.1, with the potentials In_d, Ga_d_GW, Zn, O and H, at 450 eV, in a periodic amorphous cell of about 72 metal atoms, made self-consistent at the one k-point (¼, ¼, ¼). Each run begins with a rough one in PBEsol, which in a charged cell gives a BRMIX warning, as it starts from neutral atoms. Every run is a single point at a structure that r²SCAN relaxed in our DFT code, in a cell that a learned potential had quenched. A defect's structure is a minimum from a search about one site. It needn't be the lowest there, nor its charge the stable one. The cell has one defect for about 100 O, and a uniform background cancels any charge. Its O are matched to the perfect film's by the least movement, which also names any vacant site, and a distance from the defect is from the nearest of that site and its H. r²SCAN and LAK are meta-GGAs, and HSE06 is a screened hybrid. A quadrupole coupling, as NMR sees it, is C_Q = eQV_zz/h, where V_zz is the largest principal value in size of the electric field gradient at the nucleus, with the atoms at rest and no spin. η is that tensor's asymmetry, from 0 to 1, and near 1 the sign of C_Q means little. Q is 2.85783 for ²H, −25.58 for ¹⁷O, 772 for ¹¹⁵In, 107 for ⁷¹Ga and 122 for ⁶⁷Zn, in mb (Pyykkö, Mol. Phys. 116, 1328, 2018), the last good to 8%. The cores are frozen, so their polarisation is left out. The atoms described are any H, any hydroxyl's O, the nearest metal to any H on metal and, where electrons are trapped, the nearby metal or pair of metals whose spheres gain most s electrons in r²SCAN. Beside an H, those must also match the metals that hold the electrons in our DFT code. If that leaves no O or no metal, the most changed one is added, which is that within 4 Å whose 1s level the defect moves most, up or down. In, Ga and Zn count as bonded to O within 2.65, 2.35 and 2.5 Å, and to H within 2.45, 2.2 and 2.25, and H to O within 1.3.", "film's_making": "The film is modelled by 8 cubic, periodic and stoichiometric cells of 174 atoms, with no surface and no hydrogen of their own. A learned potential cooled each from a melt, at 10 K/ps from 1,900 to 700 K, at no pressure. r²SCAN relaxed the cells to zero pressure, though a cube keeps a shear stress of about 1 GPa, and aged them: it put a vacancy (neutral, and +2) or a proton at each O, or a hydride beside each metal atom, relaxed, undid that and relaxed again, and kept any form that was over 0.04 eV lower with no O–O or metal–metal bond. A wider search can still find lower ones. A sputtered or ALD film isn't made so, and its structure may differ.", "known_errors": "Against PySCF's r²SCAN with all electrons in 11 small molecules, the gradients at In, Ga and Zn were on average 10 to 12% too small with the usual potentials, and 2 to 4% with semicore ones, which free the next s and p shells. With either they were about 4% too small at O, and 3% too large at H. In four cells of amorphous InGaZnO₄, semicore potentials raised In's by 10%, Ga's by 9% and Zn's by 4%. No value here is corrected for that. In five defects' cells with the usual potentials, a cutoff of 600 eV or four k-points moved an element's in r²SCAN by under 1% on average. No larger cell was tried, and no second code has repeated a film.", "lab_check": "Against seven measured couplings of Zn, Ga and O in crystalline oxides and hydroxides, r²SCAN's median miss was 20%, which misses our bar of 15%, LAK's 20% and HSE06's 18%. r²SCAN's were 20 to 26% too small at three Ga, 43% at the one Zn, and up to 17% too large at three O. With semicore potentials, which we tried afterwards, its median miss was 18%. We found none at In or H, or in a film.", "series": "Quadrupole couplings: added H atoms in amorphous Ga–Zn oxide (Ga:Zn = 5:1)", "cell": {"name": "cell 1, site 136, from a search of the whole cell", "atoms_with_no_defect": "Ga60 Zn12 O102", "side_Å": 12.77, "film's_density_g/cm³": 5.2}, "charge": "−1", "hydrogen_is": "a hydroxyl", "atoms_within_4_Å_of_the_defect_or_described_below,_by_their_numbers_in_this_cell,_xyz_in_Å": "H 174: 0.00 0.00 0.00; O 133: -0.44 -0.67 0.55; O 93: -0.24 2.08 -1.14; Zn 68: -2.34 -0.73 -0.26; Ga 20: -0.83 0.06 2.36; Zn 60: 0.97 -2.30 0.55; O 136: -0.40 1.83 1.77; O 89: 2.37 1.09 0.24; O 171: -1.69 -0.25 -2.03; Ga 8: 1.30 2.21 1.13; O 121: 2.17 -1.65 -0.89; Ga 18: -1.74 1.59 -1.93; O 126: -2.75 0.09 1.61; Ga 4: 3.27 -0.53 0.08; O 156: 0.85 -0.14 3.27; O 81: -0.11 -3.58 -0.38; Ga 46: 1.71 -1.80 2.72; O 104: -3.04 2.21 -0.70; Ga 57: 0.93 3.23 -1.84; O 138: -3.00 -2.48 0.34; O 101: -1.64 -1.38 3.30; O 120: 1.40 3.72 0.05", "about_this_form": ["Unlike most, this form came from a search of the whole cell, and its H lies within 3.5 Å of the site.", "Its H is bonded as at charge +1, and metals nearby trap the two further electrons. Except in Ga-rich films with no In, such forms nearly always lie over their site's form at +1 in HSE06, even with the Fermi level at the conduction edge."], "nuclei": [{"nucleus": "²H of atom 174", "is": "a hydroxyl's H", "neighbours_(and_how_many_O_each_metal_has)": "nearest O at 0.973 and 2.38 Å; its O has Ga at 1.99 Å (5 O), Zn at 2.07 Å (5 O), Zn at 2.16 Å (3 O)", "C_Q_MHz": {"r²SCAN": 0.275, "LAK": 0.275, "HSE06": 0.276}, "η": {"r²SCAN": 0.02, "LAK": 0.03, "HSE06": 0.03}}, {"nucleus": "¹⁷O of atom 133", "is": "a hydroxyl's O", "neighbours_(and_how_many_O_each_metal_has)": "Ga at 1.99 Å (5 O), Zn at 2.07 Å (5 O), Zn at 2.16 Å (3 O); H at 0.973 Å", "from_the_defect_Å": 0.97, "in_the_perfect_film": "Ga at 1.88 Å (5 O), Zn at 1.89 Å (4 O), Zn at 1.93 Å (4 O)", "moved_from_there_Å": 0.57, "in_the_perfect_film_in_r²SCAN": {"C_Q_MHz": 5.38, "η": 0.5}, "C_Q_MHz": {"r²SCAN": -6.26, "LAK": -6.56, "HSE06": -6.28}, "η": {"r²SCAN": 0.22, "LAK": 0.23, "HSE06": 0.24}}, {"nucleus": "⁷¹Ga of atom 46", "is": "a metal with a share of the trapped electrons", "neighbours": "O at 1.95, 1.97, 2.09 and 2.24 Å; nearest metal Zn at 2.34 Å", "from_the_defect_Å": 3.68, "in_the_perfect_film": "O at 1.81, 1.83, 1.88 and 1.89 Å; nearest metal Ga at 2.77 Å", "moved_from_there_Å": 0.41, "s_electrons_gained_in_r²SCAN": 0.14, "in_the_perfect_film_in_r²SCAN": {"C_Q_MHz": 22.8, "η": 0.65}, "C_Q_MHz": {"r²SCAN": -28.7, "LAK": -30.0, "HSE06": -30.4}, "η": {"r²SCAN": 0.28, "LAK": 0.27, "HSE06": 0.28}}, {"nucleus": "⁶⁷Zn of atom 60", "is": "a metal with a share of the trapped electrons", "neighbours": "O at 1.91, 1.99 and 2.16 Å; nearest metal Ga at 2.34 Å", "from_the_defect_Å": 2.56, "in_the_perfect_film": "O at 1.89, 1.91, 1.93 and 2.24 Å; nearest metal Ga at 2.90 Å", "moved_from_there_Å": 0.48, "s_electrons_gained_in_r²SCAN": 0.11, "in_the_perfect_film_in_r²SCAN": {"C_Q_MHz": 36.2, "η": 0.49}, "C_Q_MHz": {"r²SCAN": -26.9, "LAK": -27.6, "HSE06": -29.1}, "η": {"r²SCAN": 0.94, "LAK": 0.94, "HSE06": 0.89}}], "other_atoms_within_4_Å": {"columns": "the atom (and its neighbours), its distance from the defect in Å, C_Q in MHz in the perfect film in r²SCAN, the same here in r²SCAN, LAK and HSE06, and η here in r²SCAN", "rows": ["O 93 (Ga2) 2.38 5.57 5.65 5.27 5.81 0.62", "Zn 68 (5 O, was 4 O) 2.47 27.2 20.1 20.4 20.2 0.62", "Ga 20 (5 O) 2.51 -10.9 24.6 25.1 25.1 0.24", "O 136 (Ga3) 2.58 6.92 6.79 6.45 6.96 0.18", "O 89 (Ga3) 2.62 5.76 5.15 4.80 5.32 0.66", "O 171 (Ga2Zn) 2.65 6.01 5.54 5.20 5.69 0.76", "Ga 8 (4 O) 2.80 -20.0 -15.2 -15.3 -15.9 0.71", "O 121 (Ga2Zn) 2.87 5.83 5.57 5.15 5.74 0.67", "Ga 18 (4 O) 3.05 -18.2 -19.0 -19.0 -19.7 0.66", "O 126 (Ga3Zn) 3.19 -2.72 -2.69 -2.56 -2.76 0.67", "Ga 4 (4 O, was 5 O) 3.32 12.8 18.3 18.3 19.0 0.69", "O 156 (Ga3) 3.38 5.87 5.90 5.61 6.00 0.13", "O 81 (Ga2Zn) 3.60 5.78 6.15 5.75 6.34 0.59", "O 104 (Ga3) 3.82 6.32 6.31 5.98 6.49 0.21", "Ga 57 (5 O) 3.83 24.3 26.7 27.1 27.5 0.83", "O 138 (Ga2Zn2, was Ga2Zn) 3.91 -4.79 -3.35 -3.21 -3.48 0.31", "O 101 (Ga3) 3.94 5.94 6.32 6.04 6.48 0.33", "O 120 (Ga3) 3.98 5.33 5.39 5.05 5.58 0.08"]}, "run_times": ["r²SCAN ground state, with core levels and field gradients, in VASP, 2 runs (174 to 175 atoms): 505 to 551 s each on 16 vCPUs (AMD EPYC, Intel Xeon).", "LAK ground state, with core levels and field gradients, in VASP (175 atoms): 1,022 s on 16 vCPUs (AMD EPYC).", "HSE06 ground state, with core levels and field gradients, in VASP (175 atoms): 5,953 s on 16 vCPUs (AMD EPYC)."]}